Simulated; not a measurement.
{"defect": "Al in place of Hf", "place": "3.0 Å from the electrode's outer plane at interface 1", "stack": "monoclinic HfO₂(010) between W(110) electrodes", "series": ["Al in place of the oxide's cation, in a stack of monoclinic HfO₂(010) between W(110) electrodes, by its depth", "Impurities in place of the oxide's cation at interface 1, in a stack of monoclinic HfO₂(010) between W(110) electrodes, by the element", "Al in place of the oxide's cation at the interface, for monoclinic HfO₂ between electrodes, by the electrode"], "model": "The clean cell has 243 atoms and an area of 107 Å², with sides of 10.6 and 10.2 Å. It repeats the electrode and the oxide with no vacuum, so it's a shorted capacitor with two interfaces, whose outer planes of metal are 21.1 Å apart. The electrode is 5 atomic planes of bcc W(110). It's strained by +1.9% and −1.6% in the plane, to fit the oxide, which has r²SCAN's lattice. The oxide has its exact formula, with no further oxygen for the electrode. From interface 1 to 2, its planes of 8 cations have 8, 16, 16, 16, 16, 16, 16 and 8 O atoms before, between and after them. The learned potential PET-MAD annealed its faces from 2200 K, with springs that kept the electrode whole and the layers from mixing. r²SCAN took the lowest of 3 such stacks, tried 14 local disturbances on it (none of the last round lowered it by over 0.06 eV), and relaxed its atoms and period. It is one model, and a real interface has many structures.", "method": "Plane-wave PAW DFT, with waves that fade out about a cutoff of 510 eV and end at 561, a shifted 2×2×1 k-mesh and 0.2 eV of Gaussian smearing, extrapolated to none. The meta-GGA r²SCAN relaxed all the atoms. The screened hybrid HSE06, the meta-GGA LAK and the GGA PBEsol are single points on its structures. Each functional's last run had a search for lower electronic states, and a free spin unless a note says otherwise. A hybrid gives the oxide the widest gap of these, and is the least suited to the metal. The learned potential PET-MAD relaxed 13 starts at this site. r²SCAN relaxed 3 of the resulting forms. Before r²SCAN's lowest form was chosen, another learned potential relaxed 64 distortions of the best so far, and r²SCAN relaxed 3 of the new forms that it gave. The lattice is the clean stack's. Every formation energy includes r²SCAN's step to a 4×4×1 mesh, which is +0.03 eV. The oxide's band edges are its bulk's in the same functional, lined up by the potential at its inner atoms. The cell is neutral, so any charge on the defect comes from the electrodes, whose Fermi level sets it. Every value is for this cell's 9.4 × 10¹³ defects per cm², with no correction to a lone defect. Inside the oxide that density favours smaller charges, lowers a positive defect's levels and raises a negative one's. No value has vibrations or temperature.", "known_errors": "Against 10 measured barriers for electrons, in stacks with stoichiometric interfaces, HSE06 was 1.34 eV off on average (42% of their size), mostly too low. That failed our check, as it did no better between like cases than predicting no change. Against 8 measured barriers for electrons, in stacks with oxidised interfaces, HSE06 was 0.80 eV off on average (25% of their size), mostly too low. That failed our check, as it did no better between like cases than predicting no change. A defect's shift of the barrier had the measured sign in 9 of 9 cases in HSE06, as a median over sites, though 7 of those medians were under 0.1 eV. No formation energy or size of a shift was checked. Where this model's barriers differ from a real gate's, a defect inside the oxide can take another charge there, and its energy differs by about its charge times that. In r²SCAN, doubling the cell's area (at one k-point) lowered the formation energies of charged defects inside the oxide by 0.07 to 0.21 eV in HfO₂ (four cases, averaging 3.5% of their mean size) and by 0.4 to 0.5 eV in SiO₂ (three, 23%). It moved two in amorphous Al₂O₃ by −0.1 and +0.7 eV, the second of which had rebuilt the small cell's glass, and two at an interface by up to 0.06 eV. A harder search, from other random starts, agreed within 0.02 eV in 22 of 23 sampled cases, and lowered one O vacancy in a glass by 1.4 eV (23%). Both used only PET-MAD. Further starts from another learned potential lowered 5 of 50 cases by over 0.1 eV, by a median of 0.4 eV (19%) and up to 4.8, and the method says whether this case had those. No search annealed, so a lower form can still be missed, above all in a glass.", "conventions": "A formation energy exchanges atoms with fcc Al and hcp Hf. A solid element has its r²SCAN structure and no spin, and a hybrid's energy for a metal is a doubtful zero. Edges and peaks count from the Fermi level, and the near atoms' places from the defect, with z rising through the oxide from interface 1 to 2. The barrier runs from the Fermi level to the oxide's conduction edge. The bands' shift fades towards a far electrode because the two are shorted. The barrier's shift follows that of the bands back to the nearer interface, and a positive one raises the electrode's effective work function. A peak is one in the density of Kohn–Sham states on the oxide's atoms near the defect, between −5 and +2.8 eV, and isn't a charge transition level. An orbital of both spins that lay wholly on those atoms would count as two states.", "the_site_in_the_clean_stack_in_r²SCAN": [{"atom": "Hf85", "bonds_angstrom": ["O 2.01", "O 2.04", "O 2.10", "O 2.19", "O 2.20"], "bader_charge": 2.4}], "formation_energy_eV": {"HSE06": 0.69, "LAK": 0.5, "r²SCAN": 0.82, "PBEsol": 0.88}, "electron_barrier_of_the_clean_interface_eV": {"HSE06": 1.43, "LAK": 1.17, "r²SCAN": 1.04, "PBEsol": 0.79}, "shift_of_that_barrier_eV": {"HSE06": 0.06, "LAK": 0.05, "r²SCAN": 0.06, "PBEsol": 0.05}, "agreement_of_the_functionals": {"formation_energy": "the same sign in all, with a spread of 0.38 eV, or 53% of its mean size", "shift_of_the_barrier": "the same sign in all, with a spread of 0.01 eV"}, "relaxed_structure": {"r²SCAN": {"bonds_angstrom": {"Al244": {"O93": 1.82, "O96": 1.82, "O76": 1.88, "O101": 1.92, "O81": 1.94}}, "new_bonds_between_host_atoms_angstrom": {"W72–O76": 2.29, "W75–O76": 2.11}, "broken_bonds_angstrom": {"O76–Hf90": 3.49}, "largest_move_of_a_host_atom_angstrom": {"within 5 Å": 1.56, "beyond": 0.13}, "near_atoms_angstrom": {"Al244": [0.0, 0.0, 0.0], "O93": [-0.14, -1.71, 0.59], "O96": [1.3, 0.85, 0.95], "O76": [0.88, -0.37, -1.61], "O101": [-1.26, 0.66, 1.29], "O81": [-0.9, 1.32, -1.1], "W72": [-1.01, 0.1, -2.82], "Hf111": [0.06, 2.13, 2.27], "Hf91": [-2.55, 2.12, 0.08], "Hf89": [-1.79, -2.88, 0.04], "O104": [2.5, -1.77, 1.52], "O95": [-0.93, 3.19, 0.82], "Hf90": [2.86, 2.03, -0.01], "O117": [0.83, -1.12, 3.27], "O105": [-2.73, -1.77, 1.44], "W68": [1.83, 0.87, -3.01], "Hf109": [0.78, -2.85, 2.13]}}}, "other_minima_without_the_electronic_search": {"r²SCAN": [{"eV_higher": 0.26, "bonded_to": "four O"}, {"eV_higher": 0.6, "bonded_to": "five O"}, {"eV_higher": 0.66, "bonded_to": "four O"}, {"eV_higher": 0.7, "bonded_to": "four O"}]}, "electrons": {"HSE06": {"oxide_edges_nearest_the_defect_in_the_clean_stack_eV": {"valence": -4.23, "conduction": 1.45}, "those_edges_as_the_layer_of_defects_shifts_them_eV": {"valence": -4.18, "conduction": 1.5}, "peaks_that_it_adds_in_that_gap": "none found", "bader_electrons_gained_by_the_electrode": -0.51, "bader_charges": {"Al244": 2.57, "O93": -1.5, "O96": -1.52, "O76": -1.4, "O101": -1.49, "O81": -1.47}, "their_changes_from_the_clean_stack": {"O93": -0.11, "O96": -0.13, "O76": -0.08, "O101": -0.08, "O81": -0.09}, "spin_on_the_near_atoms_muB": 0.12, "shift_of_the_oxide's_bands_eV_by_distance_from_that_interface": {"5 Å": 0.05, "8 Å": 0.03, "11 Å": 0.01, "14 Å": -0.01, "17 Å": -0.01}}, "LAK": {"oxide_edges_nearest_the_defect_in_the_clean_stack_eV": {"valence": -3.61, "conduction": 1.2}, "those_edges_as_the_layer_of_defects_shifts_them_eV": {"valence": -3.56, "conduction": 1.24}, "peaks_that_it_adds_in_that_gap": "none found", "bader_electrons_gained_by_the_electrode": -0.52, "bader_charges": {"Al244": 2.59, "O93": -1.5, "O96": -1.53, "O76": -1.42, "O101": -1.49, "O81": -1.47}, "their_changes_from_the_clean_stack": {"O93": -0.11, "O96": -0.13, "O76": -0.09, "O101": -0.08, "O81": -0.09}, "spin_on_the_near_atoms_muB": 0.19, "shift_of_the_oxide's_bands_eV_by_distance_from_that_interface": {"5 Å": 0.05, "8 Å": 0.03, "11 Å": 0.0, "14 Å": -0.01, "17 Å": -0.01}}, "r²SCAN": {"oxide_edges_nearest_the_defect_in_the_clean_stack_eV": {"valence": -3.52, "conduction": 1.06}, "those_edges_as_the_layer_of_defects_shifts_them_eV": {"valence": -3.48, "conduction": 1.11}, "peaks_that_it_adds_in_that_gap": "none found", "bader_electrons_gained_by_the_electrode": -0.49, "bader_charges": {"Al244": 2.58, "O93": -1.49, "O96": -1.51, "O76": -1.39, "O101": -1.48, "O81": -1.45}, "their_changes_from_the_clean_stack": {"O93": -0.12, "O96": -0.14, "O76": -0.09, "O101": -0.09, "O81": -0.1}, "spin_on_the_near_atoms_muB": 0.04, "shift_of_the_oxide's_bands_eV_by_distance_from_that_interface": {"5 Å": 0.05, "8 Å": 0.03, "11 Å": 0.01, "14 Å": 0.0, "17 Å": -0.01}}, "PBEsol": {"oxide_edges_nearest_the_defect_in_the_clean_stack_eV": {"valence": -3.17, "conduction": 0.81}, "those_edges_as_the_layer_of_defects_shifts_them_eV": {"valence": -3.13, "conduction": 0.84}, "peaks_that_it_adds_in_that_gap": "none found", "bader_electrons_gained_by_the_electrode": -0.47, "bader_charges": {"Al244": 2.52, "O93": -1.44, "O96": -1.46, "O76": -1.33, "O101": -1.42, "O81": -1.39}, "their_changes_from_the_clean_stack": {"O93": -0.12, "O96": -0.15, "O76": -0.09, "O101": -0.09, "O81": -0.1}, "spin_on_the_near_atoms_muB": 0.0, "shift_of_the_oxide's_bands_eV_by_distance_from_that_interface": {"5 Å": 0.04, "8 Å": 0.02, "11 Å": 0.0, "14 Å": -0.01, "17 Å": -0.01}}}, "run_times": ["search of the defect's forms with the learned potential PET-MAD (243 atoms): 205 s on 16 vCPUs (AMD EPYC).", "relaxation with r²SCAN, 7 runs (243 atoms): 144 to 852 s each on 16 vCPUs (AMD EPYC, AMD EPYC 9755, AMD EPYC 9R45, Intel Xeon 6975P-C).", "single point with r²SCAN, 4 runs (243 atoms): 370 to 3,430 s each on 32 vCPUs (AMD EPYC, AMD EPYC 9755).", "relaxations with a learned potential, and not DFT (243 atoms): 14 s on one shared H100.", "single point with HSE06 (243 atoms): 525 s on one H200.", "run in the DFT code that needed a larger machine (243 atoms): 2,633 s on 60 vCPUs (Intel Xeon).", "single point with HSE06 (243 atoms): 522 s on one H100.", "single point with LAK, 2 runs (243 atoms): 4,301 to 4,608 s each on 32 vCPUs (AMD EPYC, Intel Xeon).", "single point with PBEsol, 2 runs (243 atoms): 478 to 839 s each on 32 vCPUs (AMD EPYC)."]}